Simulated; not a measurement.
{"fragment": "SiHCl2", "formula": "SiHCl2", "face": "hexagonal MoSi₂(10-11)", "about": "Part of a network of reactions for the thermal atomic layer deposition of MoSi2 on itself. The slab was cut from the crystal at rev-vdW-DF2's lattice (a = 4.612, c = 6.600 Å), and is 6.8 Å thick, with its lowest 45% of atoms held and Si outermost. In rev-vdW-DF2 it had the lowest surface energy, by only 0.7%, of 24 endings of 6 low-index faces that aren't polar, each in its smallest cell, at chemical potentials midway between those of the film's equilibria with its two neighbouring solids. In rev-vdW-DF2's tests of this slab with Cl, CO and an adatom, a finer k-mesh than the energies' moved an energy of adsorption by up to 0.02 eV (1.5%), a wider cell (where the site was the same) by 0.02 eV (1.3%), and more held layers by 0.03 eV (2.0%), where the percentages are of those energies' mean size. The solid MoSi2 of a cycle's reactions is the usual form, against which this one's static energy is +0.028 eV an atom in rev-vdW-DF2. The film is taken to be this form of the crystal, though it may grow in another, or be amorphous.", "method": "Plane-wave PAW DFT. rev-vdW-DF2 made the structures and vibrations, from starts that learned potentials proposed, and r²SCAN+rVV10, optB88-vdW and RPBE are single points on those structures. optB88-vdW is close kin to rev-vdW-DF2, so their agreement shows little, and RPBE has no dispersion, so it binds large fragments too weakly. A star marks what is adsorbed. Each fragment is alone in its cell on a clean face, where a film that grows is crowded and rough. Energies are electronic, with no zero-point energy unless they say so. The slab is Mo18Si42, with its lowest 27 atoms held, in a cell of 1.07 nm² by 22.5 Å, with a dipole correction. Its k-mesh is 2×2 shifted for structures and 3×3 for energies, which are extrapolated from a Gaussian smearing of 0.2 eV. Each energy had a search for lower electronic states. rev-vdW-DF2's also tested for a magnet, and the other methods have spin only where it found one. Free molecules and solids were relaxed in rev-vdW-DF2 too, in cells and meshes of their own, and each method has one cutoff for them and the slab. Atoms count as bonded within 1.22 times the sum of their covalent radii plus 0.1 Å, and hollows of different stacking aren't told apart. Wavenumbers are with the slab held still, so by the reduced mass the stretch of a bond to one of its atoms is too low, by up to about half where that atom is much the lighter.", "search": "The learned potential PET-MAD relaxed 112 starts, which were made by docking it at random sites. It then tried 64 changes to the lowest. Another learned potential relaxed 144 more starts. DFT relaxed 5 of the proposed structures.", "known_errors": ["Against 9 binding energies of H, O and small molecules on Ru, Rh and Ir, derived from measurements, the mean absolute error was 0.33 eV (29% of the mean size) in rev-vdW-DF2, 0.49 (43%) in r²SCAN+rVV10, 0.33 (29%) in optB88-vdW and 0.29 (25%) in RPBE. In rev-vdW-DF2, all of them were too strong. RPBE's error is mostly that of NH₃ and two alkanes, which it binds too weakly or not at all. In rev-vdW-DF2, 7 differences between them of over 0.2 eV (0.61 on average) were 25% off, and 100% had the right sign. So rev-vdW-DF2 missed our pass mark (0.2 eV and 25%, with differences under 50% off and 85% right in sign). Trends between faces are barely tested. No measured case had a halogen, a precursor or a large ligand, or was on Mo or a compound.", "A random 75 early fragments were searched again, about three times as hard and from another seed. In rev-vdW-DF2 that found a state over 0.1 eV lower (3% of a mean formation energy) in 6 of them, by at most 0.8 eV. The larger ones among them had had about 50 to 65 starts on PET-MAD, where later ones have 112."], "first_starts_that_became_something_else_on_PET-MAD": {"SiHCl* + Cl*": 20, "SiCl2* + H*": 6, "SiH* + 2 Cl*": 2, "SiCl* + Cl* + H*": 2}, "formation_energy_eV": {"reaction": "2 HCl(g) + SiH4(g) → SiHCl2* + 2.5 H2(g)", "rev-vdW-DF2": -2.3, "r²SCAN+rVV10": -2.35, "optB88-vdW": -2.32, "RPBE": -1.31, "range": "1.04 eV, 50% of their mean size (0.05 eV without RPBE)", "signs": "agree"}, "in_rev-vdW-DF2": {"bonded": "Si to 1 Mo and 1 Si", "bonds_to_the_slab_Å": {"Si2–Mo(s)": [2.57], "Si2–Si(s)": [2.89]}, "own_bonds_Å": {"Cl1–Si2": 2.15, "Si2–H3": 1.52, "Si2–Cl4": 2.1}, "bader_charge_e": -0.33, "bader_charges_e": {"Cl1": -0.73, "Si2": 1.77, "H3": -0.64, "Cl4": -0.74}, "work_function_eV": {"clean": 5.07, "with_it": 5.56}, "d_band_centre_of_the_bonded_atoms_when_clean_eV": -0.1, "largest_move_of_a_slab_atom_Å": 0.12, "wavenumbers_cm-1": "29 41 53 117 121 185 242 405 477 712 795 1973", "poses_and_their_eV_above_it_on_the_structures_mesh": [["Si to 1 Mo and 1 Si", 0.0], ["Si to 1 Si", 0.04], ["Si to 1 Si; Cl to 1 Mo", 0.11]], "structure_Å": "Cl1 0.00 0.00 2.10; Si2 0.24 2.00 1.36; H3 1.66 2.19 1.84; Cl4 -0.84 3.13 2.77; Mo(s) -0.13 2.50 -1.14; Si(s) 2.32 1.81 -0.64"}, "doubts": ["Some of these results are doubtful; see the notes after them."], "notes_on_the_results": {"doubts": ["In DFT 2 of its 5 starts didn't stay whole, and the lowest of those became SiCl2* + H*, so this minimum may be a high and short-lived one, whose energy is no guide to how strongly the face binds it."]}, "run_times": ["a search for a fragment's poses with the learned potential PET-MAD (64 atoms): 369 s on 16 vCPUs (AMD EPYC).", "relaxations with a learned potential, and not DFT (64 atoms): 22 s on one shared H100.", "rev-vdW-DF2 relaxation of a slab, 6 runs (60 to 64 atoms): 35 to 89 s each on 16 vCPUs (AMD EPYC, Intel Xeon).", "rev-vdW-DF2 single point on a slab, with a search for lower electronic states, 4 runs (60 to 64 atoms): 17 to 202 s each on 16 vCPUs (AMD EPYC).", "r²SCAN+rVV10 single point on a slab, with a search for lower electronic states, 2 runs (60 to 64 atoms): 61 to 71 s each on 16 vCPUs (AMD EPYC).", "optB88-vdW single point on a slab, with a search for lower electronic states, 2 runs (60 to 64 atoms): 37 to 101 s each on 16 vCPUs (Intel Xeon).", "RPBE single point on a slab, with a search for lower electronic states, 2 runs (60 to 64 atoms): 14 to 34 s each on 16 vCPUs (AMD EPYC, Intel Xeon).", "rev-vdW-DF2 force constants of an adsorbate by finite differences in the DFT code (64 atoms): 428 s on 16 vCPUs (Intel Xeon)."]}